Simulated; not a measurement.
{"formula": "BaLa2ZnS5", "space_group": "I4/mcm", "property": "point defect", "of": {"defect": "Dy on La's site"}, "method": {"name": "HSE06 supercell at one k-point, with the atoms held where r²SCAN left them after a search in PBEsol, and corrected for its size, with the 4f electrons of Dy held in the core, as many as Dy³⁺ has", "program": "VASP 6.6.1, with our DFT code for the band gap and the permittivities, and pydefect 0.10.1 for the correction", "known_error": "This sort of defect wasn't checked systematically, but donors' levels deeper than 0.1 eV were 0.3 eV from measured ones on average, and anion vacancies' 0.5 eV; any level at which the 4f shell of Dy gains or loses an electron is missing, and so is any charge that needs one; it binds localised holes less deeply than our study in r²SCAN, by up to 2 eV in the widest gaps."}, "notes": ["Charges from +4 to −2 were calculated, in a supercell of 72 atoms whose images lie 11.3 Å apart. There, at one mean-value k-point, away from Γ, VASP relaxed 21 defect structures with PBEsol, and then, with r²SCAN, the best at each charge that the defect held. A relaxation stops, often at its first step in the second functional, once it is predicted to gain under 4 meV more in the first or 8 meV in the second, and that gain is counted. One that runs out of steps may have up to 50 meV left. The size correction (after Kumagai and Oba) uses a static permittivity of 20 to 22 by axis.", "An electron that might trap itself beside it wasn't sought. Only the nearest neighbours are listed, so longer bonds may be left out.", "The remaining notes are on the crystal's structure and ground state.", "The gap in r²SCAN is typically 20 to 30% too narrow, by our tests."], "caution": "Some of these results are doubtful; see the notes after them.", "values": {"host_band_gap_eV": 2.33, "stable_charges": [0], "transition_levels": []}, "structure": {"cell": {"a": 8.009, "c": 13.671}, "sites": [["Ba", "4a", 0, 0, 0.25], ["La", "8h", 0.1632, 0.6632, 0], ["Zn", "4b", 0, 0.5, 0.25], ["S", "4c", 0, 0, 0], ["S", "16l", 0.1495, 0.6495, 0.3633]], "relaxed_in": "r²SCAN", "starting_structure": "a measured one from the Crystallography Open Database"}, "ground_state": {"method": "r²SCAN", "program": "our DFT code", "energy_above_hull_meV_per_atom": 0, "magnetic_order": "none"}, "notes_on_the_results": {"notes": ["VASP then ran HSE06 on three of the defect's structures and on the perfect cell, with the atoms held. Those are the states that were stable in r²SCAN or might become so, and the hybrid hasn't tested any other charge. The valence-band top is the perfect cell's highest level, moved by r²SCAN's step from its k-point to the true top, and the gap of 2.3 eV is HSE06's by our DFT code.", "The defect is neutral at every Fermi level, with no level found in the gap. No positive state was found to be stable in the gap (though the crossing (+1/0) lies only 0.04 eV inside the valence band). No negative state was found to be stable in the gap.", "Counting from the valence-band top, the study from r²SCAN's energies, in the same gap, has (+1/0) at 0.13 eV. That study's energy at a charge of +1 isn't plain r²SCAN's, whose self-interaction tends to spread a carrier. The trapped hole's energy is taken from its orbital, as calculated in the same structure without that carrier.", "At a charge of 0, it has 8 S at 2.74 to 3.04 Å, where La had 8 S at 2.83 to 3.13 Å.", "The 4f electrons of Dy are held in the core, so any band edge, level or trapping that they would bring is left out. Much of the conduction-band bottom lies on La, whose 4f levels r²SCAN misplaces, so the defect's levels are less sure than usual."]}, "run_times": {"this_property": ["Our DFT code, r²SCAN single point (18 atoms, 3×3×3 k-mesh): 11 s on 4 vCPUs (AMD EPYC).", "Our DFT code, HSE06 single point with band energies (18 atoms, 3×3×3 k-mesh, bands at 1 k-point): 1.8 min on 16 vCPUs (AMD EPYC).", "Our DFT code, r²SCAN single point with band energies (18 atoms, 75 k-points, bands at 4 k-points): 19 s on 4 vCPUs (AMD EPYC).", "Our DFT code, r²SCAN DFPT Γ-point phonons, permittivity and Born charges with their ground state (18 atoms, 32 k-points, further k-points of its own for the field's response): 43 s on 16 vCPUs (AMD EPYC).", "pydefect, finite-size charge corrections, 30 runs: 2 to 10 s each on 4 vCPUs, summing to 2.0 min.", "Its runs, timed or not, include those on the perfect crystal, and the semilocal search for the defect's structures."]}}